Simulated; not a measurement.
{"formula": "MgHfO3", "space_group": "Pnma", "property": "orbital make-up of the electronic states", "method": {"name": "r²SCAN, with Löwdin's projections of the states", "program": "our DFT code", "known_error": "In our tests on 61 crystals, our DFT code and VASP agreed within 0.05 eV on a centre and 1 point on a share nine times in ten, but another choice of orbitals often changes a share by 10 to 60% of itself, and typically moves a centre by 0.1 eV, or by 0.3 for an early metal's d and 0.7 for a metal's p."}, "notes": ["Our DFT code projects the states on free atoms' orbitals, made orthogonal by Löwdin's method, and our own script averages over energy, so counts and shares are approximate.", "A shell's centre is the mean energy of the middle 80% of its filled states, over all its element's atoms, and its marks are the means around their 10% and 90% points. Its count includes its share of the bonds, so a formally empty shell has one too.", "What a shell has below the lowest energy that is counted, as in the 2s bands of N, O and F, is left out, so its count can be short.", "Energies are from the valence-band top, and states are counted down to −12 eV. A shell may have gaps between its marks, so its centre is a mean and needn't be a level. Weight in a distant band can pull a mark far out, and the centre too.", "The shares of the highest filled and the lowest empty state are means over any states that are degenerate with them. Those within 0.3 eV can differ, since a flatter band nearby can outweigh that state.", "The rest of the states lies in shells that aren't named, such as most elements' outer s, or in no orbital, as between the atoms. Most metals' empty p shells aren't projected on, so their neighbours' counts and shares take in part of that weight.", "These states are calculated without spin–orbit coupling, which would split Hf 5d.", "The remaining notes are on the crystal's structure and ground state.", "The gap in r²SCAN is typically 20 to 30% too narrow, by our tests."], "caution": "The crystal's structure or ground state is in some doubt; see the notes after the results.", "structure": {"cell": {"a": 5.463, "b": 7.788, "c": 5.299}, "sites": [["Mg", "4c", 0.0385, 0.25, 0.4973], ["Hf", "4a", 0, 0, 0], ["O", "4c", 0.4188, 0.25, 0.3683], ["O", "8d", 0.1745, 0.5705, 0.3308]], "relaxed_in": "r²SCAN", "starting_structure": "a guess, made by putting other elements into another crystal's structure, and relaxing or resizing it with learned potentials"}, "values": {"filled_shells": {"Hf 5d": {"electrons_per_atom": 1.7, "centre_eV": -3.27, "lower_mark_eV": -4.4, "upper_mark_eV": -1.4}, "O 2p": {"electrons_per_atom": 5.1, "centre_eV": -2.13, "lower_mark_eV": -4.1, "upper_mark_eV": -0.6}}, "shares_within_0.3_eV_of_the_valence_band_top_percent": {"O 2p": 96, "Hf 5d": 2, "the rest": 2}, "shares_within_0.3_eV_of_the_conduction_band_bottom_percent": {"Hf 5d": 88, "O 2p": 6, "the rest": 6}, "shares_of_the_highest_filled_state_percent": {"O 2p": 98, "the rest": 2}, "shares_of_the_lowest_empty_state_percent": {"Hf 5d": 97, "O 2p": 2, "the rest": 1}}, "ground_state": {"method": "r²SCAN", "program": "our DFT code", "energy_above_hull_meV_per_atom": 108, "magnetic_order": "none"}, "notes_on_the_results": {"notes": ["The remaining notes are on the crystal's structure and ground state.", "Another structure of this formula, one from Alexandria in space group R3c, lies 76 meV per atom below the crystal."]}, "run_times": {"this_property": ["Our DFT code, r²SCAN single point with density of states (20 atoms, 100 k-points, 770-point k-mesh for the density of states): 29 s on 16 vCPUs (AMD EPYC)."]}}